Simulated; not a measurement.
{"formula": "YFe2Al2B", "space_group": "P4/mmm", "property": "magnetic moments under pressure", "method": {"name": "r²SCAN, from cells of slightly less and more volume with the shape and atoms relaxed, at 0 K", "program": "our DFT code", "known_error": "In our tests of r²SCAN on three strongly magnetic metals, the net moment's fall with pressure was within 12% of the measured one in two of them, but three times too small in YFe₂, and in 29 crystals whose d ln m/d ln V was 1 or more, another meta-GGA found no magnetic order in half, and typically differed by a factor of two in the rest."}, "notes": ["The remaining notes are on the crystal's structure and ground state.", "r²SCAN puts the magnetic metals Cr, Fe and Co too low in energy beside many of their compounds, so one that has been made can seem unstable, most of all where that element is among its competing phases.", "r²SCAN can give a metal moments that are too large, or that the real one lacks, and can choose the wrong order."], "caution": "The crystal's structure or ground state is in some doubt; see the notes after the results.", "structure": {"cell": {"a": 4.001, "c": 5.499}, "sites": [["Y", "1a", 0, 0, 0], ["Fe", "2e", 0, 0.5, 0.5], ["Al", "2h", 0.5, 0.5, 0.2397], ["B", "1b", 0, 0, 0.5]], "relaxed_in": "r²SCAN", "starting_structure": "a calculated one, made by putting other elements into a structure from the Materials Project or the Crystallography Open Database and relaxing it with the learned potential PET-OMat"}, "values": {"log_moment_slope_with_log_volume": 2.15, "hydrostatic_bulk_modulus_GPa": 107}, "ground_state": {"method": "r²SCAN", "program": "our DFT code", "energy_above_hull_meV_per_atom": 79, "magnetic_order": "antiferromagnetic"}, "repeats": [{"of": "a calculation under pressure", "report": ["This is VASP's calculation of the response to pressure, in r²SCAN, after the crystal was relaxed again.", "Under pressure: with 2% less and more volume (steps of 0.02 in ln V), and the shape and atoms relaxed, in the same magnetic order, the pressure changes by +2.22 and −2.03 GPa, which is a bulk modulus of 106 GPa.", "The integral of the spin density's size, which is 0.76 μB per atom, changes by −4.65% when squeezed and by +4.00% when stretched, so d ln m/d ln V is 2.16.", "To allow for noise, this repeat takes a kink 1.5 times as large as a first run would. It may leave a strained cell's shape less fully relaxed."], "run_times": {"this_calculation": ["The learned potential PET-OMat, finite-difference Hessian to precondition DFT's relaxation, 4 runs (12 atoms): 8 to 9 s each on 4 vCPUs (AMD EPYC), summing to 35 s."]}}], "notes_on_the_results": {"notes": ["With 2% less and more volume (steps of 0.02 in ln V), and the shape and atoms relaxed, in the same magnetic order, the pressure changes by +2.19 and −2.10 GPa, which is a bulk modulus of 107 GPa. Each 1% of volume changes a by 0.32% and c by 0.37%.", "The integral of the spin density's size, which is 0.76 μB per atom, changes by −4.71% when squeezed and by +3.88% when stretched, so d ln m/d ln V is 2.15.", "The remaining notes are on the crystal's structure and ground state.", "In its magnetic order, a distortion strains the crystal by up to 1.0%, which is averaged out in the structure that is given."]}, "run_times": {"this_property": ["Our DFT code, r²SCAN relaxation in a fixed cell, 6 runs (12 atoms, 504 k-points, spin-polarised): from 18 s (1 step) to 34 s (2 steps) on 16 vCPUs (AMD EPYC), summing to 2.8 min."]}}